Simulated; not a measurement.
{"formula": "TiS2", "space_group": "R-3m", "property": "point defect", "of": {"defect": "Al on Ti's site"}, "method": {"name": "DD-RSH-CAM supercell at one k-point, with the atoms held where r²SCAN+rVV10 left them after a search in PBEsol, and corrected for its size", "program": "VASP 6.6.1, with our DFT code for the band gap and the permittivities, and pydefect 0.10.1 for the correction", "known_error": "Four deep acceptors' levels were 0.4 to 1.2 eV deeper than measured."}, "notes": ["Charges from +1 to −1 were calculated, in a supercell of 48 atoms whose images lie 10.1 Å apart. There, at one mean-value k-point, away from Γ, VASP relaxed seven defect structures with PBEsol, and then, with r²SCAN+rVV10, the best at each charge that the defect held. A relaxation stops, often at its first step in the second functional, once it is predicted to gain under 4 meV more in the first or 8 meV in the second, and that gain is counted. One that runs out of steps may have up to 50 meV left. The size correction (after Kumagai and Oba) uses a static permittivity of 6 to 130 by axis.", "Only the nearest neighbours are listed, so longer bonds may be left out.", "A shallow level's depth isn't the hybrid's own, since the model takes its mass and permittivity from the study in r²SCAN."], "caution": "Some of these results are doubtful; see the notes after them.", "structure": {"cell": {"a": 3.41, "c": 18.91}, "sites": [["Ti", "3a", 0, 0, 0], ["S", "6c", 0, 0, 0.4076]], "relaxed_in": "r²SCAN+rVV10", "starting_structure": "a calculated one from the Materials Project"}, "values": {"host_band_gap_eV": 0.74, "stable_charges": [0, -1], "transition_levels": [{"charges": "0/-1", "above_valence_band_eV": 0.0, "below_conduction_band_eV": 0.74, "kind": "shallow acceptor"}]}, "ground_state": {"method": "r²SCAN+rVV10", "program": "our DFT code", "energy_above_hull_meV_per_atom": 27, "magnetic_order": "none"}, "notes_on_the_results": {"notes": ["VASP then ran DD-RSH-CAM on two of the defect's structures and on the perfect cell, with the atoms held. Those are the states that were stable in r²SCAN or might become so, and the hybrid hasn't tested any other charge. The valence-band top is the perfect cell's highest level, moved by r²SCAN's step from its k-point to the true top, and the gap of 0.7 eV is DD-RSH-CAM's by our DFT code. DD-RSH-CAM's share of exact exchange falls from 100% at short range to 7% at long range, which is the inverse of the crystal's electronic permittivity, and is half way between at 0.4 Å. Where a band edge is made of d levels whose shell isn't full, DD-RSH-CAM's gap can be far too wide: by 1 to 3 eV in the monoxides from MnO to NiO (Liu et al., 2020, J. Phys.: Condens. Matter 32, 015502). In our tests it is 0.7 eV too wide in TiO₂, whose shell is empty, and in LiCoO₂, whose cobalt has no moment, it is 6.5 eV where HSE06 gives 4.2.", "As the Fermi level rises through the gap, the defect's charge goes from 0 to −1. (0/−1) is shallow: no deeper state of its hole was found, and a hydrogen-like model with a calculated band mass of 0.26 free-electron masses binds it by under 0.01 eV. No positive state was found to be stable in the gap.", "Counting from the valence-band top, the study from r²SCAN+rVV10's energies, in HSE06's gap of 0.7 eV, has (0/−1) shallow, under 0.01 eV from the valence-band top by a hydrogen-like model.", "At a charge of −1, it has 6 S at 2.40 Å, where Ti had 6 S at 2.42 Å.", "In DD-RSH-CAM some of the charge is in a band at a charge of 0, so that state is left out.", "These further numbers aren't settled. A state at a charge of 0 isn't counted, since some of the charge is in a band. If it is counted, then by DD-RSH-CAM's own states, at 0 and −1, (0/−1) lies 0.35 eV inside the valence band. The energy of so spread a hole depends on the cell. At its one k-point, the perfect crystal's highest filled level lies 0.51 eV below the valence-band top, and the hole gains up to 0.13 eV by exchange with itself.", "The remaining notes are on the crystal's structure and ground state.", "The crystal's relaxation moved far from the starting structure.", "The crystal lies 27 meV per atom above another structure of this formula, one from the Materials Project in space group P-3m1.", "In r²SCAN+rVV10, a gap as narrow as this crystal's is often half the real one, or less."]}, "run_times": {"this_property": ["Our DFT code, r²SCAN DFPT permittivity and Born charges with their ground state (3 atoms, 722 k-points, 3,136-point k-mesh for the density and further k-points of its own for the field's response): 64 s on 4 vCPUs (AMD EPYC).", "Our DFT code, RPA@r²SCAN dielectric matrix at one q-point with its ground state (3 atoms, 16 k-points, 570 empty bands, 150 eV screening cutoff): 4 s on 4 vCPUs (AMD EPYC).", "Our DFT code, DD-RSH-CAM single point, 2 runs (3 atoms, 256 k-points): 14 to 18 s each on 16 vCPUs (AMD EPYC).", "Our DFT code, DD-RSH-CAM's screened stand-in single point with band energies (3 atoms, 256 k-points, bands at 1 k-point): 16 s on 16 vCPUs (AMD EPYC).", "Our DFT code, r²SCAN single point, 2 runs (3 atoms): 5 s (196 k-points) and 6 s (722 k-points) on 4 vCPUs (AMD EPYC).", "Our DFT code, r²SCAN single point with band energies, 3 runs (3 atoms, 432 k-points): from 5 s (bands at 8 k-points) to 7 s (bands at 214 k-points) on 4 vCPUs (AMD EPYC), summing to 17 s.", "Our DFT code, HSE06 single point with band energies (3 atoms, 256 k-points, bands at 1 k-point): 15 s on 16 vCPUs (AMD EPYC).", "Our DFT code, HSE06 single point (3 atoms, 256 k-points): 9 s on 16 vCPUs (AMD EPYC).", "Our DFT code, r²SCAN DFPT Γ-point phonons, permittivity and Born charges with their ground state (3 atoms, 722 k-points, 3,136-point k-mesh for the density and further k-points of its own for the field's response): 26 s on 16 vCPUs (AMD EPYC).", "pydefect, finite-size charge corrections, 7 runs: 4 s each on 4 vCPUs (AMD EPYC), summing to 28 s.", "Its runs, timed or not, include those on the perfect crystal, and the semilocal search for the defect's structures."]}}